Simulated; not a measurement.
{"material": "amorphous SiO₂/largely crystalline HfO₂ with an oxide layer of 50% La and 50% Nb, at 10.9×10¹⁴ cations/cm²", "family": "thinner and thicker dipole layers between amorphous silica and largely crystalline hafnia", "design": {"dopant": "La", "codopant": "Nb", "share": 50, "cations": 12}, "added_cations_1e14_per_cm2": {"La": 5.44, "Nb": 5.44}, "method": "Learned potentials made this structure. NEP89 quenched the two films, and PET-MAD relaxed them, and then, with every mass set to 25 u, melted the middle of the stack at 5000 K, held it at 3200 K for 4.5 ps, cooled it to 1400 K in 9 ps and then to 100 K, and relaxed it. r²SCAN at 500 eV (PAW, Γ point, dipole correction) then relaxed it for up to 12 steps, towards 0.12 eV/Å. Atoms tagged 0 stayed where the potentials put them, and those tagged 2 moved as one body. The undoped stacks' and crystalline oxides' values were calculated beforehand in the DFT code, with the same PAW files. A threshold shift is the vacuum step of a blank, which is the same stack with a layer of HfO₂, less this stack's. The blank's layer has as many cations as this one. What HSE06 adds to the blank is taken from a blank with eight. No cell was tested for whether bonds still join the silica to the hafnia.", "check_against_measurements": "At this dose the method failed its check. With La, Al and Y, mean shifts from the blank were 0.37 V off, where predicting no shift gives 0.29, though the three came out in the measured order. From the stack with no layer, which wasn't the check's zero, they were 0.20 V off. The measured values were interpolated or scaled from other doses, and the other elements and quantities are unchecked at this one. Measured with La alone, in other stacks: −55 mV for each 10¹⁴/cm² (Suarez-Segovia et al., IEEE Electron Device Letters), and −0.35 V from a cap of unknown dose (Sato et al., VLSI Symposium 2008). No measured shift was compared for Nb.", "limits": "There is no silicon channel, gate metal or fixed charge, and the layer was put at the interface by hand. The potentials have no explicit long-range electrostatics. PET-MAD's energies favour large dipoles more than r²SCAN's do, so it probably exaggerates differences between layers. The slab's free faces can set its gap. The melt's height is fixed by an assumed volume for each oxide, which the added thickness mostly repeats.", "note": "This is one small glass. Its step scatters from glass to glass by 0.6 to 1.2 V, depending on the layer, so only the mean of many is a prediction. A state's shares are as the DFT code divides it among the atoms, and another division would give other shares.", "zero_of_the_shifts": "The blank only adds HfO₂ to HfO₂, which should shift nothing, yet its vacuum step lies 0.41 ± 0.05 V from that of the stack with no layer, for an unknown cause. So the zero of these shifts is unsure by about that much, and those from the blank were mostly more negative than the measured ones.", "threshold_shift_of_all_cells_V": {"mean": -0.447, "standard_error": 0.075, "cells": 128, "mean_from_the_stack_with_no_layer": -0.037}, "r2SCAN": {"vacuum_step_hafnia_less_silica_eV": -1.565, "slab_gap_eV": 3.251, "highest_filled_state_shares": {"Si": 0.04, "O": 0.93, "Hf": 0.0, "La": 0.03, "Nb": 0.0}, "lowest_empty_state_shares": {"Si": 0.01, "O": 0.31, "Hf": 0.01, "La": 0.02, "Nb": 0.65}, "threshold_shift_V": 0.049, "largest_force_left_eV_per_angstrom": 0.216, "dopants": {"La": {"effective_coordination_number": 5.32, "oxygen_bond_angstrom": 2.416, "share_of_its_oxygens_on_Si": 0.38, "share_of_its_oxygens_on_Hf": 0.31}, "Nb": {"effective_coordination_number": 4.54, "oxygen_bond_angstrom": 1.924, "share_of_its_oxygens_on_Si": 0.29, "share_of_its_oxygens_on_Hf": 0.21}}, "Si_O_Si_bridges": 41, "oxygens_on_one_Si": 14, "O_O_bonds": 0}, "structure_from_the_learned_potentials": {"cell_angstrom": [10.5, 10.5, 31.0], "elements": "Si Si O O O Si O Si Si O O Si O O Si O O O O O O Si O O Si Si Si Si O O O Si O O O O Si O Si O O O O O Si O O O Si O O Si O Si O O Si O O O Si O Si O O O O O Si O Si O Hf O Hf O O O O O O O O O Hf Hf Hf Hf O O O O O O O Hf Hf Hf O O O O O Hf Hf O O O O Hf O Hf O O O Hf O Hf Hf O Hf O O Hf O O O O Hf Hf Hf O Hf O O O O O Hf O Hf O O O O O O O O La Nb Nb O La Nb Nb O Nb O O La La O O La O La O O O O O O O O O O O Nb O", "tags": "110100111011100001001011010000100110001000000011011111000101111100111011111111111121212121222112112221222221222212122122121212212121112121111222111111111111111111111111111111111111", "positions_angstrom": [[0.097, 5.294, 13.584], [5.74, 7.55, 9.381], [6.332, 1.3, 5.076], [5.988, 2.658, 13.709], [5.314, 8.679, 8.284], [4.929, 1.329, 5.93], [3.244, 10.382, 12.194], [7.86, 3.992, 10.44], [9.346, 0.736, 11.899], [9.841, 3.925, 6.803], [6.63, 3.072, 10.791], [3.054, 9.458, 13.508], [1.398, 3.393, 11.231], [1.359, 10.039, 5.323], [8.41, 9.022, 7.27], [3.289, 8.158, 5.503], [5.456, 6.79, 6.299], [9.038, 5.714, 13.311], [3.045, 9.826, 7.516], [9.927, 9.384, 6.841], [4.55, 6.57, 9.911], [8.284, 3.799, 7.265], [10.248, 1.368, 10.717], [9.595, 8.396, 14.825], [10.483, 0.13, 5.968], [8.103, 6.5, 12.259], [7.74, 1.018, 5.85], [6.879, 6.454, 6.994], [4.402, 2.863, 6.01], [0.426, 1.409, 6.838], [9.404, 3.805, 10.925], [3.821, 6.833, 6.282], [3.861, 0.31, 5.24], [8.25, 1.731, 12.522], [7.409, 5.4, 11.243], [8.003, 7.577, 6.665], [0.567, 2.962, 7.229], [3.082, 6.84, 7.76], [0.117, 2.892, 10.374], [7.867, 2.301, 6.837], [8.279, 9.181, 8.862], [9.19, 0.723, 5.097], [6.716, 6.516, 8.613], [3.444, 5.372, 5.656], [4.472, 10.071, 8.289], [1.948, 3.514, 6.655], [4.394, 8.57, 13.676], [4.406, 0.086, 9.857], [2.856, 9.693, 5.886], [0.513, 3.775, 13.832], [1.066, 9.048, 16.331], [3.448, 5.809, 8.956], [6.493, 8.328, 10.567], [8.427, 1.344, 15.583], [8.104, 3.951, 8.857], [0.556, 2.949, 8.848], [3.469, 4.04, 6.605], [9.981, 0.733, 15.539], [7.447, 10.14, 6.632], [8.824, 7.544, 11.226], [6.802, 1.374, 13.225], [5.861, 0.448, 12.225], [1.937, 4.94, 11.489], [3.124, 4.687, 12.526], [3.98, 4.497, 8.11], [5.157, 0.792, 7.464], [2.266, 5.493, 9.994], [8.482, 10.037, 11.29], [4.45, 0.709, 11.394], [7.414, 4.981, 6.569], [8.068, 8.769, 10.439], [6.886, 7.115, 13.184], [7.655, 6.326, 21.778], [0.653, 7.795, 20.333], [7.61, 1.136, 21.803], [0.698, 2.422, 20.183], [9.332, 2.573, 22.098], [5.39, 3.075, 17.749], [5.223, 6.041, 15.205], [4.108, 7.676, 20.238], [5.866, 5.267, 22.039], [7.229, 2.278, 20.155], [2.372, 9.545, 25.915], [5.868, 7.776, 22.252], [2.37, 2.861, 24.39], [2.4, 3.8, 20.439], [5.87, 8.11, 24.395], [9.381, 8.989, 20.486], [4.121, 6.707, 23.909], [5.852, 2.598, 22.28], [9.372, 9.542, 25.92], [7.62, 9.229, 24.103], [2.37, 1.485, 25.862], [2.628, 3.749, 18.318], [4.128, 8.413, 16.253], [4.123, 0.196, 25.487], [2.35, 9.076, 20.5], [9.482, 3.842, 20.426], [2.371, 6.736, 25.865], [0.621, 9.229, 24.1], [0.624, 6.708, 23.908], [9.318, 7.819, 22.206], [0.62, 3.979, 24.097], [5.871, 2.862, 24.39], [7.622, 0.195, 25.488], [2.368, 4.294, 25.916], [7.619, 6.709, 23.909], [2.414, 5.268, 21.96], [4.12, 1.458, 23.906], [7.621, 5.445, 25.488], [0.623, 1.457, 23.904], [9.371, 2.861, 24.389], [9.4, 5.31, 21.975], [5.872, 4.29, 25.919], [5.879, 0.038, 22.112], [4.12, 5.445, 25.49], [7.622, 1.457, 23.905], [5.854, 9.015, 20.673], [0.622, 5.445, 25.487], [9.371, 6.732, 25.862], [0.61, 1.16, 21.763], [4.121, 3.979, 24.102], [2.426, 7.83, 22.216], [9.371, 8.111, 24.394], [9.393, 0.029, 21.939], [4.124, 9.232, 24.098], [9.371, 1.481, 25.858], [10.441, 0.273, 12.995], [2.372, 8.112, 24.392], [4.11, 1.151, 21.81], [0.622, 0.196, 25.486], [2.052, 1.187, 17.278], [4.113, 6.379, 21.814], [4.171, 5.048, 20.112], [5.87, 9.539, 25.924], [2.324, 0.037, 21.939], [9.372, 4.292, 25.917], [2.37, 2.578, 22.194], [5.827, 3.791, 20.621], [0.568, 10.295, 20.043], [0.655, 6.397, 21.777], [5.872, 1.479, 25.857], [7.622, 3.979, 24.1], [5.868, 6.73, 25.865], [8.077, 0.979, 17.147], [7.606, 7.616, 20.201], [0.665, 4.97, 20.224], [6.958, 8.212, 16.054], [9.061, 8.797, 18.385], [6.257, 0.872, 18.426], [5.744, 7.631, 14.694], [7.457, 7.801, 17.885], [2.718, 8.997, 18.419], [5.354, 4.205, 12.297], [3.554, 2.59, 17.188], [0.298, 9.649, 14.548], [0.822, 5.853, 12.213], [0.172, 7.157, 16.465], [1.526, 6.593, 17.481], [7.567, 10.189, 20.277], [2.276, 2.426, 13.471], [10.411, 1.201, 18.081], [4.169, 2.464, 20.277], [2.686, 0.019, 14.751], [7.696, 4.257, 17.168], [9.313, 3.307, 18.477], [3.951, 6.69, 18.048], [6.022, 8.894, 18.52], [3.993, 2.23, 11.626], [7.364, 0.58, 14.577], [4.403, 0.649, 17.045], [8.392, 2.942, 15.5], [0.518, 6.124, 14.954], [3.328, 3.142, 15.5], [6.402, 6.229, 17.981], [9.025, 6.444, 17.117], [4.213, 10.226, 20.285], [1.646, 8.651, 13.513], [3.021, 9.835, 16.79], [7.616, 4.821, 20.218]]}, "structure_after_r2SCAN": {"cell_angstrom": [10.5, 10.5, 31.0], "elements": "Si Si O O O Si O Si Si O O Si O O Si O O O O O O Si O O Si Si Si Si O O O Si O O O O Si O Si O O O O O Si O O O Si O O Si O Si O O Si O O O Si O Si O O O O O Si O Si O Hf O Hf O O O O O O O O O Hf Hf Hf Hf O O O O O O O Hf Hf Hf O O O O O Hf Hf O O O O Hf O Hf O O O Hf O Hf Hf O Hf O O Hf O O O O Hf Hf Hf O Hf O O O O O Hf O Hf O O O O O O O O La Nb Nb O La Nb Nb O Nb O O La La O O La O La O O O O O O O O O O O Nb O", "tags": "110100111011100001001011010000100110001000000011011111000101111100111011111111111121212121222112112221222221222212122122121212212121112121111222111111111111111111111111111111111111", "positions_angstrom": [[0.12, 5.065, 13.53], [5.733, 7.545, 9.378], [6.332, 1.3, 5.076], [6.192, 2.211, 13.768], [5.314, 8.679, 8.284], [4.929, 1.329, 5.93], [3.353, 9.965, 12.056], [7.832, 3.751, 10.422], [9.557, 0.456, 11.832], [9.841, 3.925, 6.803], [6.66, 2.765, 10.783], [3.116, 8.926, 13.255], [1.428, 3.214, 11.207], [1.359, 10.039, 5.323], [8.41, 9.022, 7.27], [3.289, 8.158, 5.503], [5.456, 6.79, 6.299], [9.07, 5.436, 13.172], [3.045, 9.826, 7.516], [9.927, 9.384, 6.841], [4.525, 6.597, 9.902], [8.284, 3.799, 7.265], [10.352, 1.169, 10.616], [9.524, 8.096, 14.434], [10.483, 0.13, 5.968], [8.149, 6.237, 12.119], [7.74, 1.018, 5.85], [6.879, 6.454, 6.994], [4.402, 2.863, 6.01], [0.426, 1.409, 6.838], [9.375, 3.556, 10.926], [3.821, 6.833, 6.282], [3.861, 0.31, 5.24], [8.398, 1.39, 12.438], [7.336, 5.12, 11.242], [8.003, 7.577, 6.665], [0.567, 2.962, 7.229], [3.082, 6.84, 7.76], [0.131, 2.734, 10.355], [7.867, 2.301, 6.837], [8.279, 9.181, 8.862], [9.19, 0.723, 5.097], [6.716, 6.516, 8.613], [3.444, 5.372, 5.656], [4.472, 10.071, 8.289], [1.948, 3.514, 6.655], [4.402, 7.968, 13.375], [4.418, 0.071, 9.829], [2.856, 9.693, 5.886], [0.531, 3.545, 13.81], [1.094, 8.485, 16.131], [3.448, 5.804, 8.959], [6.539, 8.276, 10.561], [8.614, 0.715, 15.378], [8.104, 3.951, 8.857], [0.556, 2.949, 8.848], [3.469, 4.04, 6.605], [10.196, 0.216, 15.362], [7.447, 10.14, 6.632], [8.827, 7.197, 10.984], [6.964, 0.975, 13.134], [5.966, 0.137, 12.124], [2.021, 4.748, 11.468], [3.223, 4.463, 12.461], [3.98, 4.497, 8.11], [5.157, 0.792, 7.464], [2.294, 5.38, 9.99], [8.781, 9.654, 11.342], [4.516, 0.445, 11.414], [7.414, 4.981, 6.569], [8.141, 8.566, 10.383], [7.014, 6.975, 13.036], [7.732, 5.462, 21.443], [0.753, 6.957, 20.06], [7.72, 0.266, 21.494], [0.795, 1.596, 19.927], [9.421, 1.692, 21.817], [5.542, 2.351, 17.68], [5.388, 5.435, 14.69], [4.191, 6.84, 19.942], [5.966, 4.385, 21.703], [7.362, 1.428, 19.865], [2.46, 8.644, 25.603], [5.98, 6.89, 21.925], [2.458, 1.96, 24.077], [2.483, 2.973, 20.177], [5.958, 7.209, 24.083], [9.5, 8.136, 20.187], [4.209, 5.806, 23.597], [5.919, 1.73, 21.943], [9.46, 8.64, 25.608], [7.708, 8.328, 23.79], [2.458, 0.584, 25.55], [2.717, 3.041, 18.071], [4.208, 7.707, 15.969], [4.211, -0.705, 25.175], [2.449, 8.24, 20.221], [9.569, 2.99, 20.162], [2.459, 5.834, 25.553], [0.709, 8.327, 23.787], [0.712, 5.807, 23.596], [9.395, 6.954, 21.884], [0.708, 3.078, 23.785], [5.959, 1.961, 24.078], [7.71, -0.707, 25.176], [2.456, 3.392, 25.604], [7.707, 5.808, 23.597], [2.502, 4.409, 21.69], [4.208, 0.556, 23.594], [7.709, 4.544, 25.176], [0.711, 0.556, 23.592], [9.459, 1.96, 24.077], [9.467, 4.45, 21.691], [5.96, 3.389, 25.606], [5.996, -0.825, 21.8], [4.208, 4.544, 25.178], [7.71, 0.556, 23.593], [5.941, 8.178, 20.376], [0.71, 4.543, 25.175], [9.459, 5.831, 25.55], [0.711, 0.293, 21.471], [4.209, 3.078, 23.789], [2.524, 6.958, 21.915], [9.459, 7.21, 24.081], [9.5, -0.853, 21.644], [4.212, 8.33, 23.786], [9.459, 0.58, 25.546], [10.744, 0.078, 12.883], [2.46, 7.21, 24.08], [4.207, 0.31, 21.502], [0.71, -0.705, 25.173], [2.24, 0.463, 17.136], [4.213, 5.51, 21.503], [4.246, 4.214, 19.835], [5.958, 8.638, 25.612], [2.418, -0.826, 21.661], [9.46, 3.39, 25.604], [2.467, 1.705, 21.906], [5.905, 2.928, 20.254], [0.667, 9.455, 19.757], [0.74, 5.54, 21.481], [5.96, 0.578, 25.545], [7.71, 3.078, 23.787], [5.956, 5.829, 25.552], [8.246, 0.258, 16.912], [7.742, 6.768, 19.836], [0.744, 4.137, 19.957], [7.01, 7.575, 15.888], [9.355, 7.879, 17.967], [6.415, 0.03, 18.124], [5.759, 7.138, 14.468], [7.504, 6.942, 17.61], [2.816, 8.225, 18.14], [5.424, 3.831, 12.471], [3.716, 1.876, 17.022], [0.401, 9.127, 14.298], [0.893, 5.629, 12.204], [0.1, 6.712, 16.567], [1.417, 5.964, 17.459], [7.701, 9.327, 19.956], [2.126, 2.034, 13.372], [10.552, 0.443, 17.83], [4.214, 1.613, 19.958], [2.804, -0.651, 14.607], [7.788, 3.491, 16.978], [9.468, 2.516, 18.225], [3.946, 5.97, 17.753], [6.087, 8.101, 18.28], [3.992, 1.904, 11.839], [7.548, 0.004, 14.356], [4.556, -0.071, 16.774], [8.58, 2.303, 15.313], [0.477, 5.91, 14.902], [3.478, 2.479, 15.359], [6.355, 5.464, 17.648], [8.935, 5.661, 16.868], [4.304, 9.383, 20.018], [1.678, 8.18, 13.16], [3.122, 9.167, 16.541], [7.704, 3.986, 19.873]]}, "run_times": ["melt and quench of 2 cells with the learned potential PET-MAD, 64 runs (180 atoms): 2,250 to 5,180 s each on 4 vCPUs (AMD EPYC, Intel Xeon).", "r²SCAN relaxation, 128 runs (180 atoms): 137 to 967 s each on 16 vCPUs (AMD EPYC, Intel Xeon).", "HSE06 single point, 4 runs (180 atoms): 591 to 1,078 s each on 16 vCPUs (AMD EPYC, Intel Xeon)."]}